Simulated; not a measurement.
{"formula": "C4H12N10O8", "space_group": "P-1", "property": "refractive index and optical absorption", "method": {"name": "r²SCAN+rVV10 by independent particles, moved to HSE06's gap, without excitons, local fields, phonons or spin–orbit coupling", "program": "dft", "known_error": "In our tests on three crystals of molecules or rare-gas atoms the refractive index was 6 to 9% too high, partly because their relaxed cells are denser than the measured ones."}, "notes": ["Local fields, which are strong in a molecule or a molecular ion, would lower the index most along its bonds, and can halve the birefringence, though they hardly changed a carbonate's.", "The onsets rest on HSE06's gap, which is too narrow in such crystals, and leave out excitons, which lower a real edge and so take back much of that error, or reverse it. In our two tests, that gap lay 0.3 and 0.4 eV above the measured edge of absorption.", "Coordinates of k are in the reciprocal axes of the conventional cell."], "caution": "Some of these results are doubtful; see the notes after them.", "values": {"refractive_index_at_long_wavelengths": 1.88, "electronic_permittivity": 3.55, "refractive_index_at_589_nm": 2.12, "refractive_index_at_589_nm_by_polarisation": {"at 12° from a": 1.47, "at 21° from c": 1.98, "at 38° from b": 2.72}, "birefringence_at_long_wavelengths": 0.759, "birefringence_at_589_nm": 1.247, "abbe_number": null, "onset_of_direct_absorption_at_1_per_μm_eV": 2.72, "onset_above_band_gap_eV": 0.16, "onset_of_direct_absorption_at_10_per_μm_eV": 2.72, "direct_absorption_at_589_nm_per_μm": 0, "efficiency_of_an_ideal_solar_cell_0.5_μm_thick_by_direct_absorption_percent": 7.0}, "structure": {"cell": {"a": 6.272, "b": 6.735, "c": 8.194, "alpha": 69.21, "beta": 84.22, "gamma": 71.49}, "sites": [["C", "2i", 0.0608, 0.3886, 0.0041], ["C", "2i", 0.21, 0.0468, 0.0768], ["H", "2i", 0.0958, 0.3103, 0.402], ["H", "2i", 0.206, 0.3246, 0.5576], ["H", "2i", 0.2803, 0.9487, 0.6173], ["H", "2i", 0.2967, 0.6739, 0.6874], ["H", "2i", 0.3759, 0.7807, 0.818], ["H", "2i", 0.4681, 0.2444, 0.3592], ["O", "2i", 0.1601, 0.4673, 0.7023], ["O", "2i", 0.2249, 0.2355, 0.4816], ["O", "2i", 0.2698, 0.7595, 0.337], ["O", "2i", 0.3651, 0.6834, 0.0976], ["N", "2i", 0.0988, 0.2033, 0.1442], ["N", "2i", 0.1533, 0.3345, 0.8598], ["N", "2i", 0.2478, 0.1151, 0.9051], ["N", "2i", 0.2861, 0.8157, 0.1781], ["N", "2i", 0.3708, 0.7883, 0.6917]], "relaxed_in": "r²SCAN+rVV10", "starting_structure": "a measured one from the Crystallography Open Database"}, "ground_state": {"method": "r²SCAN+rVV10", "program": "dft", "energy_above_hull_meV_per_atom": 390, "magnetic_order": "none"}, "notes_on_the_results": {"notes": ["Every transition is moved up by 0.75 eV, which makes the least direct gap 2.72 eV, as in HSE06. The band gap in HSE06 is 2.56 eV, and without phonons nothing is absorbed between the two.", "The transition across r²SCAN+rVV10's least direct gap, at the zone-boundary point k = (0, 0.5, 0.5), is forbidden or nearly so: its Kane energy 2|p|²/m is under 0.01 eV. The first transition at that point whose mean Kane energy is 1 eV or more lies 1.49 eV higher. But absorption is strong just above that gap, so the transition across the least direct gap doesn't describe the edge.", "Some polarisation reaches 1 per μm at 2.72 eV, but from 4.01 to 4.17 eV none does, and only at 4.30 eV do they all. The first polarisation lies at 38° from b and the last at 23° from a, 78° apart. In between, the strongest absorption falls back to 0.00 per μm, at 3.30 eV.", "Up to 10 eV, the mean ε₂, smoothed by 0.1 eV, has 8 peaks, of which the lowest in energy and the most prominent are 8.2 at 2.8 eV, 1.9 at 3.7 eV, 4.5 at 4.4 eV and 2.8 at 5.9 eV.", "The mean index rises by 0.5315 from 656 to 486 nm, for an Abbe number of 2.1, which doesn't count, since the crystal absorbs at or near those wavelengths.", "Sunlight (AM1.5G) offers 5.6 mA/cm² above the band gap of 2.56 eV, of which a film 500 nm thick on a mirror, with no reflection at its front, absorbs 3.4 by direct transitions. With only the radiative loss of a perfect absorber with that gap, a film's efficiency would be 7.0%.", "A weaker band lies below the main absorption, and the onset at 1 per μm may be either's.", "The remaining notes are on the crystal's structure and ground state.", "In our tests on crystals of molecules, so narrow a gap in r²SCAN+rVV10 was typically 25 to 40% narrower than HSE06's, which may itself be too narrow."]}, "run_times": {"this_property": ["HSE06 single point with band energies (34 atoms, 36 k-points, bands at 8 k-points): 21 s on 16 vCPUs (AMD EPYC).", "r²SCAN+rVV10 single point with independent-particle optics (34 atoms, 72 k-points, 36-point k-mesh for the optics, 141 bands, k·p interpolation between the k-points): 17 s on 16 vCPUs (AMD EPYC).", "r²SCAN+rVV10 single point with independent-particle optics (34 atoms, 72 k-points, 1 k-point for the optics, 44 empty bands): 26 s on 16 vCPUs (AMD EPYC).", "Together these used 17 vCPU-minutes."]}}